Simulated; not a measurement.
{"formula": "MoCr", "space_group": "Imma", "property": "relaxed structure and formation energy", "method": {"name": "r²SCAN", "program": "dft", "known_error": "On magnetic metals in our tests, it missed measured formation enthalpies by 0.08 eV per atom and volumes by 2% on average. Its competing phases and elements may have used any of our builds. Put on one zero, their energies agreed within 0.13 meV per atom in nine of ten, but about one magnetic run in fifty ended in another state."}, "notes": ["A learned potential took the relaxation's first steps, and DFT finished it. No distortion of lower symmetry was looked for, except any that an order of spins or orbitals brings, so the crystal may be unstable against one.", "The hull is built from a list of measured and predicted phases of these elements, in the same method. Most of those were relaxed by a learned potential and then loosely by DFT, which in a few left the potential's cell as it was.", "In our tests the cohesive energies of 22 transition metals missed by 0.4 eV per atom on average, and a compound carries its elements' errors in proportion.", "The states at the Fermi level are averaged over about 0.1 eV.", "The formation energy is relative to bcc Mo and antiferromagnetic bcc Cr.", "r²SCAN puts the magnetic metals Cr, Fe and Co too low in energy beside many of their compounds, so one that has been made can seem unstable, most of all where that element is among its competing phases. In our tests, the formation energies of CoSb, Co₂P, Zr₂Co, HfCo₂, FeGe, FeSi and Cr₃Si lay about 0.1 to 0.2 eV per atom above measured ones, but those of Pt's alloys with Cr or Fe (CrPt₃, FePt, FePt₃ and Fe₃Pt) lay about as far below.", "r²SCAN can give a metal moments that are too large, or that the real one lacks, and can choose the wrong order."], "structure": {"cell": {"a": 3.057, "b": 4.281, "c": 8.612}, "sites": [["Mo", "4e", 0, 0.25, 0.1268], ["Cr", "4e", 0, 0.25, 0.6226]], "relaxed_in": "r²SCAN", "before_relaxation": {"source": "a calculated one from the Alexandria database", "space_group": "Imma", "cell": {"a": 3.035, "b": 4.269, "c": 8.543}, "sites": [["Mo", "4e", 0, 0.25, 0.1222], ["Cr", "4e", 0, 0.25, 0.6273]]}}, "values": {"formation_energy_eV_per_atom": 0.161, "energy_above_hull_meV_per_atom": 161, "cohesive_energy_eV_per_atom": 4.4, "band_gap_eV": 0.0, "states_at_fermi_level_per_eV_per_atom": 0.32, "unenhanced_sommerfeld_coefficient_mJ_per_K2_per_mol_of_atoms": 0.75, "density_g_per_cm3": 8.72, "volume_Å3_per_atom": 14.09, "magnetic_order": "antiferromagnetic", "kind_of_order_is_decided_in_this_method": true, "net_moment_μB_per_formula_unit": 0.0, "dimensions_of_bonding": 3, "is_polar": false, "nearest_neighbours_Å": {"Mo–Mo": 2.61, "Mo–Cr": 2.63}, "neighbours": {"Mo": "6 Mo (2 at 2.61 and 4 at 3.06 Å) and 8 Cr (4 at 2.63, 2 at 2.64 and 2 at 3.04 Å)", "Cr": "8 Mo (4 at 2.63, 2 at 2.64 and 2 at 3.04 Å) and 6 Cr (2 at 2.67, 2 at 3.01 and 2 at 3.06 Å)"}, "lowest_mixture_of_other_formulas": [{"formula": "Cr", "share_of_atoms": 0.5}, {"formula": "Mo", "share_of_atoms": 0.5}], "energy_above_that_mixture_meV_per_atom": 161}, "notes_on_the_results": {"notes": ["Another structure of this formula, one from the Materials Project in space group Cmmm, lies 33 meV per atom below the crystal. That structure has a formation energy of 0.127 eV per atom and 14.3 Å³ per atom, and is listed with 2 atoms in its primitive cell. On its own mesh of k-points, that structure's gap is zero in r²SCAN."]}, "run_times": {"relaxation_and_ground_state": ["The learned potential PET-OMat, first guess at the structure, which DFT may not use (4 atoms): 7 s on 4 vCPUs (Intel Xeon).", "r²SCAN single point, 25 runs: from 3 s (4 atoms, 560 k-points, light settings) to 35 s (8 atoms, 240 k-points, spin-polarised, light settings) on 4 vCPUs, summing to 5.6 min.", "r²SCAN single point, 3 runs (8 atoms, spin-polarised): from 7 s (792 k-points) to 14 s (288 k-points, light settings) on 16 vCPUs, summing to 34 s.", "r²SCAN relaxation (4 atoms, 648 k-points, 6 steps): 7 s on 4 vCPUs (AMD EPYC).", "r²SCAN relaxation, 9 runs: from 5 s (4 atoms, 648 k-points, spin-polarised, 7 steps) to 27 s (4 atoms, 3,840 k-points, 6 steps) on 16 vCPUs, summing to 2.2 min.", "r²SCAN single point with band energies (8 atoms, 792 k-points, bands at 345 k-points, spin-polarised): 24 s on 16 vCPUs (Intel Xeon).", "Together these used 74 vCPU-minutes."]}}